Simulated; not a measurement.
{"formula": "ZrNBr", "space_group": "R-3m", "property": "point defect", "of": {"defect": "Nb on Zr's site"}, "method": {"name": "HSE06 supercell at one k-point, with the atoms held where r²SCAN+rVV10 left them after a search in PBEsol, and corrected for its size", "program": "VASP 6.6.1, with our DFT code for the band gap and the permittivities, and pydefect 0.10.1 for the correction"}, "notes": ["Charges from +1 to −1 were calculated, in a supercell of 48 atoms whose images lie 9.6 Å apart. There, at one mean-value k-point, away from Γ, VASP relaxed ten defect structures with PBEsol, and then, with r²SCAN+rVV10, the best at each charge that the defect held. A relaxation stops, often at its first step in the second functional, once it is predicted to gain under 4 meV more in the first or 8 meV in the second, and that gain is counted. One that runs out of steps may have up to 50 meV left. The size correction (after Kumagai and Oba) uses a static permittivity of 5.9 to 14.4 by axis.", "Only the nearest neighbours are listed, so longer bonds may be left out.", "The remaining notes are on the crystal's structure and ground state.", "The gap in r²SCAN+rVV10 is typically 20 to 30% too narrow, by our tests."], "caution": "Some of these results are doubtful; see the notes after them.", "values": {"host_band_gap_eV": 2.37, "stable_charges": [1, 0], "transition_levels": [{"charges": "+1/0", "above_valence_band_eV": null, "below_conduction_band_eV": null}]}, "structure": {"cell": {"a": 3.641, "c": 29.342}, "sites": [["Zr", "6c", 0, 0, 0.1224], ["N", "6c", 0, 0, 0.1961], ["Br", "6c", 0, 0, 0.3884]], "relaxed_in": "r²SCAN+rVV10", "starting_structure": "a calculated one from the Materials Project"}, "ground_state": {"method": "r²SCAN+rVV10", "program": "our DFT code", "energy_above_hull_meV_per_atom": 0, "magnetic_order": "none"}, "notes_on_the_results": {"notes": ["VASP then ran HSE06 on two of the defect's structures and on the perfect cell, with the atoms held. Those are the states that were stable in r²SCAN or might become so, with any other spin that lay lowest in PBEsol but that neither of the two could hold, and the hybrid hasn't tested any other charge. The valence-band top is the perfect cell's highest level, moved by r²SCAN's step from its k-point to the true top, and the gap of 2.4 eV is HSE06's by our DFT code.", "A carrier is widely spread in the hybrid. In so small a cell its exchange with itself and the size correction then make its level too deep, so that isn't settled.", "As the Fermi level rises through the gap, the defect's charge goes from +1 to 0. (+1/0) isn't settled, and came out 2.01 eV above the valence-band top and 0.36 eV below the conduction-band bottom. No negative state was found to be stable in the gap.", "Counting from the valence-band top, the study from r²SCAN+rVV10's energies, in the same gap, has (+1/0) shallow, about 0.097 eV from the conduction-band bottom by a hydrogen-like model.", "At a charge of +1, it has 4 N at 2.04 to 2.07 Å and 3 Br at 2.91 Å, where Zr had 4 N at 2.15 Å and 3 Br at 2.89 Å. At a charge of 0, with one unpaired electron, it has 4 N at 2.05 Å and 3 Br at 2.91 Å, where Zr had 4 N at 2.15 Å and 3 Br at 2.89 Å.", "At a charge of 0 a carrier has a wide orbital, which in so small a cell gains up to 0.15 eV too much by exchange with itself, so it may be bound that much less.", "Where Nb has a partly filled d or f shell, its levels are less sure, since its structures and spins come from semilocal functionals, and a hybrid too can misplace such a shell. At a charge of −1 the extra electrons spread widely from each of the search's usual starting structures that settled in PBEsol, whose conduction band lies too low. So four distorted starting structures were relaxed again at a k-point where that band lies 0.48 eV higher. None gave a settled structure with those electrons localised in the gap. A DX centre isn't ruled out."], "on_the_method": {"known_error": "Twenty donors' levels were 0.13 eV from measured ones on average, but the eight deeper than 0.1 eV were 0.3 off and the worst 1.2."}}, "run_times": {"this_property": ["Our DFT code, r²SCAN single point, 2 runs (6 atoms): 6 s (100 k-points) and 9 s (432 k-points) on 4 vCPUs (AMD EPYC).", "Our DFT code, r²SCAN single point with band energies, 2 runs (6 atoms, 100 k-points): 7 s (bands at 33 k-points) and 8 s (bands at 81 k-points) on 4 vCPUs (AMD EPYC).", "Our DFT code, HSE06 single point with band energies (6 atoms, 100 k-points, bands at 1 k-point): 21 s on 16 vCPUs (AMD EPYC).", "Our DFT code, r²SCAN single point with band energies (6 atoms, 169 k-points, bands at 4 k-points): 6 s on 4 vCPUs (AMD EPYC).", "Our DFT code, r²SCAN DFPT Γ-point phonons, permittivity and Born charges with their ground state (6 atoms, 169 k-points, further k-points of its own for the field's response): 14 s on 16 vCPUs (AMD EPYC).", "pydefect, finite-size charge corrections, 10 runs: 2 s each on 4 vCPUs (AMD EPYC), summing to 20 s.", "Its runs, timed or not, include those on the perfect crystal, and the semilocal search for the defect's structures."]}}